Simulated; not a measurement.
{"formula": "BaCu4Al2", "space_group": "I4/mcm", "property": "optical response and colour of a metal", "method": {"name": "r²SCAN", "program": "dft", "known_error": "In our tests on 21 metals, its reflectance near 633 nm missed the measured one by 4 percentage points in the median, but by 19 to 28 in copper, TiN and AuAl₂, and in an earlier test by 38 in VN."}, "notes": ["The spectrum is that of independent particles, without local fields or spin–orbit coupling. The free electrons' damping isn't calculated, but taken as 0.1 eV. The transitions between bands are smeared by 0.1 eV, and their lifetimes, which would smooth peaks and dips, are left out.", "A reflectance is a flat surface's at normal incidence, and the colour is that of its mirror reflection in daylight. They and ε are means over polarisations. The film is free-standing and has that mean ε, and the sunlight is AM1.5G. The sphere is far smaller than the wavelength, and a value for a range is a mean over photon energy. The dip is the lowest clear local minimum from 390 to 750 nm, and its place is only rough.", "r²SCAN puts the filled d bands of Cu too high, so any transitions from them begin too low, in a true metal by some tenths of an eV.", "The lowest plasmon is taken as the first energy at which ε₁ rises through zero with an ε₂ under 2, or under 5 if that zero is sharp. The strongest peak of energy loss can lie far higher. Over 8 eV ε₁ often grazes zero, so the plasmon can be many eV wide, and another zero could have counted. Its energy hasn't been tested against measurement."], "structure": {"cell": {"a": 8.009, "c": 7.511}, "sites": [["Ba", "4a", 0, 0, 0.25], ["Cu", "16l", 0.1386, 0.6386, 0.1616], ["Al", "8h", 0.349, 0.849, 0]], "relaxed_in": "r²SCAN", "starting_structure": "a calculated one from the Alexandria database"}, "values": {"unscreened_plasma_energy_of_free_electrons_eV": 4.22, "least_unscreened_plasma_energy_over_polarisations_eV": 3.9, "polarisation_of_plasmon_and_onset": "along c", "lowest_plasmon_eV": 10.61, "interband_onset_eV": null, "reflectance_percent": {"450 nm": 48, "550 nm": 48, "633 nm": 49, "650 nm": 50}, "permittivity_at_633_nm": {"ε1": -3.6, "ε2": 11}, "dip_in_reflectance": {"wavelength_nm": 420, "reflectance_percent": 45}, "interband_ε2": {"0.5 eV": 91, "0.75 eV": 46, "1 eV": 25, "1.25 eV": 17, "1.5 eV": 14, "2 eV": 11, "3 eV": 11, "5 eV": 4.9}, "plasmonic_quality_−ε1/ε2_at_633_nm": 0.33, "colour_CIELAB": {"L*": 75, "a*": 1, "b*": 1, "C*": 1}, "sunlight_absorbed_by_an_opaque_piece_percent": 37, "daylight_through_a_10_nm_film_percent": 37, "width_of_hyperbolic_range_eV": 0.0, "absorption_of_a_small_sphere_in_water_um2_per_um3": {"400 to 700 nm": 22, "700 to 1350 nm": 6.7}, "mean_interband_ε2_from_800_to_2500_nm": 33}, "ground_state": {"method": "r²SCAN", "program": "dft", "energy_above_hull_meV_per_atom": 64, "magnetic_order": "none"}, "notes_on_the_results": {"notes": ["The free electrons' plasma energy is 4.22 eV (3.9 across c and 4.8 along c). The plasmon is given for light polarised along c, where the crystal conducts best. That polarisation's ε₁ first rises through zero at 1.90 eV, but with an ε₂ of 6.0 that is too damped to count as a plasmon. The lowest zero that is sharp, or has little loss, is the plasmon at 10.61 eV.", "Up to 8 eV, the mean ε₂ of the transitions between bands has a local peak of 13 at 2.6 eV. For light polarised along c, the ε₂ of the transitions between bands is already over 1 at 0.3 eV, the lowest energy that is looked at, so no onset is given. A clear window, in which it stays under 1 just above the plasmon, is looked for only where the plasmon lies under 5 eV.", "At 633 nm, by axis, ε is −6.3 + 13i across c and 1.8 + 6.6i along c. Depending on the polarisation, it reflects 59% across c and 31% along c, a contrast of 28 points.", "Between 0.5 and 5 eV, a small sphere of it in water absorbs with its most prominent peak at 1.81 eV, where its cross-section for each volume is 20 μm² per μm³ and ε is −2.7 + 5.7i for the polarisation that absorbs most. By 5 eV that cross-section has risen further, to 97. The sphere's plasmon needs ε₁ near −3.5 and a small ε₂.", "From 1.90 eV to 2.63 eV, ε₁ is negative for one polarisation and positive for another. But to count as hyperbolic it has to be larger in size than ε₂ in both, and no such range is 0.05 eV wide. Within that stretch it comes nearest at 2.08 eV, where ε is −5.9 + 12i across c and 4.2 + 8.5i along c."]}, "run_times": {"this_property": ["r²SCAN single point with independent-particle optics (14 atoms, 256 k-points, 176 bands, k·p interpolation between the k-points): 3.3 min on 4 vCPUs (Intel Xeon)."]}}